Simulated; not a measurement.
{"formula": "Sr2ErCu2GaO7", "space_group": "Ima2", "property": "magnetic ground state among collinear orders", "method": {"name": "r²SCAN", "program": "our DFT code", "known_error": "On insulators without a U in our tests, it told rightly whether a magnet has a net moment or is an antiferromagnet in 124 of 135, missed measured ordered moments by 0.4 μB on average, and gave an order to 9 of 22 that really have none. Its competing phases and elements may have used one too. Put on one zero, their energies agreed within 0.13 meV per atom in nine of ten, but about one magnetic run in fifty ended in another state."}, "notes": ["The moments are spins alone, and a site's is that within a sphere whose radius is about 0.4 of its atom's shortest bond.", "Er is calculated as trivalent, with its 4f electrons held in the core, so their moment and levels are left out. Its PAW file is pslibrary's, regenerated with an added f projector that was set by agreement with VASP."], "caution": "Some of these results are doubtful; see the notes after them.", "structure": {"cell": {"a": 22.885, "b": 5.44, "c": 5.352}, "sites": [["Sr", "8c", 0.1504, 0.0147, 0], ["Er", "4a", 0, 0, 0.002], ["Cu", "8c", 0.0699, 0.5007, 0.0033], ["Ga", "4b", 0.25, 0.5698, 0.959], ["O", "4b", 0.25, 0.615, 0.6074], ["O", "8c", 0.061, 0.2401, 0.2436], ["O", "8c", 0.0631, 0.7599, 0.7635], ["O", "8c", 0.1757, 0.04, 0.5232]], "relaxed_in": "r²SCAN", "starting_structure": "a calculated one from the Materials Project"}, "values": {"magnetic_order_without_4f_moments": "antiferromagnetic", "kind_of_order_is_decided_in_this_method": true, "net_moment_without_4f_moments_μB_per_formula_unit": 0.0, "site_moments_without_4f_moments_μB": {"Cu": [0.5, -0.5]}, "list_of_orders": [{"order": "spins opposed in all of the Cu–Cu pairs at 3.20 Å, all at 3.82 Å and all at 8.24 Å", "energy_meV_per_magnetic_atom": -69}, {"order": "the ground state's order (spins opposed in all of the Cu–Cu pairs at 3.20 Å, all at 3.82 Å and none at 8.24 Å)", "energy_meV_per_magnetic_atom": -69}, {"order": "spins opposed in none of the Cu–Cu pairs at 3.20 Å, all at 3.82 Å and all at 8.24 Å", "energy_meV_per_magnetic_atom": -60}, {"order": "spins opposed in none of the Cu–Cu pairs at 3.20 Å, half at 3.82 Å and half at 8.24 Å (0.4 μB on Cu)", "energy_meV_per_magnetic_atom": -9.9}, {"order": "no moments", "energy_meV_per_magnetic_atom": 0}]}, "ground_state": {"method": "r²SCAN", "program": "our DFT code", "energy_above_hull_meV_per_atom": 2}, "notes_on_the_results": {"notes": ["By their coarse meshes of k-points, the list's energies can be several meV off.", "Spins are opposed in all of the Cu–Cu pairs at 3.20 Å and in all at 3.82 Å. The pairs that O bridges at over 140° are Cu–O–Cu at 3.82 Å (167 to 170°), all opposed.", "This is the lowest state found from 20 collinear starts. The list's distances and energies, per Cu, are from rougher runs with fewer k-points, on one structure close to the final one. With the two compared states relaxed and with the full k-points, this state lies 69 meV per Cu below the state without moments. In the list, the states at −9.9 and 0 are metals.", "Without a U, the gap in r²SCAN of a compound with moments on an open d shell can be several times too narrow."]}}